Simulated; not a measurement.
{"material": "Ba₀.₅Sr₀.₅HfO₃/KTa₀.₅Nb₀.₅O₃ on Sr₀.₅Pb₀.₅SnO₃(001)", "family": "junctions of perovskite oxides", "design": {"substrate": "Sr0.5Pb0.5SnO3", "face": "001", "first": "Ba0.5Sr0.5HfO3", "second": "KTa0.5Nb0.5O3"}, "junction": "Ba₀.₅Sr₀.₅HfO₃/KTa₀.₅Nb₀.₅O₃ on Sr₀.₅Pb₀.₅SnO₃(001)", "structure": "perovskite", "substrate": "Sr₀.₅Pb₀.₅SnO₃", "face": "(001)", "method": {"program": "dft", "version": "0.2.0 for most permittivities and relaxations of superlattices", "settings": "PAW at 520 eV. Each layer is relaxed in r²SCAN as a strained bulk crystal. Its band edges are those of a dielectric-dependent hybrid, which is PBE0 with its share of exact exchange set once to the inverse of the layer's electronic permittivity in r²SCAN. r²SCAN adds the shifts from a finer k-mesh and from spin–orbit coupling. The potentials at the atoms of an r²SCAN superlattice line up the two layers, whose middles are held while the interfaces relax, and the barriers are the mean of its two interfaces'."}, "check_against_measurements": {"summary": "The barrier for holes was compared with five measured junctions (Schafranek et al., 2011; Treske et al., 2015; Baniecki et al., 2017; Kim et al., 2019; Hoffmann et al., 2026), which are too few for a verdict. Two of the five are photoemission values that their authors think 0.3 and 0.4 eV too small, and two more junctions were left out since laboratories disagree. Its mean error was 0.58 eV in a value, more than the measured values' mean size of 0.34 eV, and 0.43 eV in a change between two junctions, which beats predicting no change (0.73 eV) only through one of the five. Two barriers calculated as 1.1 eV were measured as 0.16 and 0.30 eV, and one calculated as −0.54 eV as 0.15 eV. HSE06, which hadn't been chosen beforehand, did better on the same five, with 0.37 eV in a value and 0.16 eV in a change. The barrier for electrons did worse than predicting no change, with a mean error of 1.2 eV on six junctions, whose values were derived from valence offsets and gaps, or from tunnelling fits that their authors call underestimates (Kim et al., 2017 and 2019; Cho et al., 2021). Alloys and the gaps are unchecked.", "properties": {"barrier for holes": {"bar": "missed, with too few cases, an error in a change of 0.43 eV, against a bar of 0.35 and 0.73 for predicting no change, and an error in a value of 0.58 eV, against a bar of 0.17", "least_change_taken_as_resolved": "0.75 eV"}}, "failed": {"barrier for electrons": "an error in a change of 0.83 eV, against a bar of 0.13 and 0.27 for predicting no change"}}, "warnings": "An alloy is one small ordered cell, the interfaces are undoped, and the atoms don't vibrate. Whether a layer could be grown, or would relax its strain, separate or take another structure, is untested. Each bulk layer keeps a centre of inversion, so a ferroelectric is calculated unpolarised. The superlattice's free planes can polarise. In five junctions with a titanate, barring their moves in the plane changed the r²SCAN line-up by up to 0.05 eV. Relaxed in the DFT code's r²SCAN, eleven alloys' lattice constants lay from 0.1% below to 0.8% above the interpolated ones, so an alloy's strains can be out by that much. Two B cations in equal amounts are in rock-salt order, whose gap may be far from a random alloy's. The layers share an AO plane at one interface and a BO₂ plane at the other, and the barriers are the mean of the two. Those planes leave no charge even where the cations' valences differ, so any electron gas is left out.", "definitions": "The barrier for electrons is the second layer's conduction edge less the first's, and that for holes is the first's valence edge less the second's. Of the four methods, the last is the result, and the only one that the check against measurements speaks of. The substrate only sets the lattice in the plane. Strain is positive under tension, against a lattice that in an alloy is interpolated linearly between calculated ones.", "barriers_from_the_first_layer_into_the_second_eV": {"r²SCAN": {"electrons": -2.222, "holes": -0.153}, "HSE06": {"electrons": -2.301, "holes": -0.169}, "dielectric-dependent hybrid": {"electrons": -2.432, "holes": -0.467}, "that hybrid with spin–orbit coupling": {"electrons": -2.418, "holes": -0.42}}, "calculated_alignment": "straddling (type I)", "layers": [{"material": "Ba₀.₅Sr₀.₅HfO₃", "is_an_ordered_model_of_an_alloy": true, "strains_along_the_cell_vectors_in_the_plane_percent": [-1.76, -1.76], "principal_strains_in_the_plane_percent": [-1.76, -1.76], "strain_along_the_growth_percent": 1.68, "mean_bonds_A": {"Hf–O": 2.073}, "mean_B_O_B_angles_degrees": {"in the plane": 160.6, "across the plane": 180.0}, "electronic_permittivity_r2scan": 4.23, "share_of_exact_exchange": 0.236, "orbitals_of_the_edges_r2scan": {"valence": {"O 2p": 0.995}, "conduction": {"O 2p": 0.02, "Hf 5d": 0.979}}, "gap_eV": {"r²SCAN": 4.5, "HSE06": 5.502, "dielectric-dependent hybrid": 6.13, "that hybrid with spin–orbit coupling": 5.997}, "structure_before_relaxing_A": {"symbols": ["O", "O", "O", "O", "O", "O", "O", "O", "O", "O", "O", "O", "Hf", "Hf", "Hf", "Hf", "Ba", "Sr", "Ba", "Sr"], "cell": [[5.741, 0.0, 0.0], [0.0, 5.741, 0.0], [0.0, 0.0, 8.352643]], "positions": [[1.291725, 1.578775, -0.208833], [4.162225, 1.291725, 0.208833], [1.578775, 4.449275, -0.208833], [4.449275, 4.162225, 0.208833], [0.287027, 0.0, 2.088161], [2.583473, 2.8705, 2.088161], [1.578775, 1.291725, 4.385154], [4.449275, 1.578775, 3.967489], [1.291725, 4.162225, 4.385154], [4.162225, 4.449275, 3.967489], [-0.287027, 0.0, 6.264482], [3.157527, 2.8705, 6.264482], [0.0, 0.0, 0.0], [2.8705, 2.8705, 0.0], [0.0, 0.0, 4.176321], [2.8705, 2.8705, 4.176321], [2.8705, 0.0, 2.088161], [0.0, 2.8705, 2.088161], [2.8705, 0.0, 6.264482], [0.0, 2.8705, 6.264482]]}, "structure_after_relaxing_A": {"symbols": ["O", "O", "O", "O", "O", "O", "O", "O", "O", "O", "O", "O", "Hf", "Hf", "Hf", "Hf", "Ba", "Sr", "Ba", "Sr"], "cell": [[5.741, 0.0, 0.0], [0.0, 5.741, 0.0], [0.0, 0.000222, 8.403052]], "positions": [[1.170993, 1.699734, 8.402941], [4.080344, 1.209842, 5.1e-05], [1.660656, 4.53138, 8.403001], [4.570007, 4.041489, 0.000111], [0.000124, 5.6e-05, 2.100763], [2.87031, 2.870556, 2.100763], [1.660656, 1.209953, 4.201576], [4.570007, 1.699623, 4.201415], [1.170993, 4.0416, 4.201637], [4.080344, 4.531269, 4.201475], [5.740876, 0.000167, 6.302289], [2.87069, 2.870667, 6.302289], [0.0, -0.0, -0.0], [2.8705, 2.8705, -0.0], [0.0, 0.000111, 4.201526], [2.8705, 2.870611, 4.201526], [2.870503, 5.6e-05, 2.100763], [0.000181, 2.870556, 2.100763], [2.870497, 0.000167, 6.302289], [-0.000181, 2.870667, 6.302289]]}}, {"material": "KTa₀.₅Nb₀.₅O₃", "is_an_ordered_model_of_an_alloy": true, "strains_along_the_cell_vectors_in_the_plane_percent": [1.66, 1.66], "principal_strains_in_the_plane_percent": [1.66, 1.66], "strain_along_the_growth_percent": -0.58, "mean_bonds_A": {"Ta–O": 2.012, "Nb–O": 2.017}, "mean_B_O_B_angles_degrees": {"in the plane": 180.0, "across the plane": 180.0}, "electronic_permittivity_r2scan": 5.38, "share_of_exact_exchange": 0.186, "orbitals_of_the_edges_r2scan": {"valence": {"O 2p": 1.0}, "conduction": {"O 2p": 0.005, "Ta 5d": 0.415, "Nb 4d": 0.579}}, "gap_eV": {"r²SCAN": 2.125, "HSE06": 3.031, "dielectric-dependent hybrid": 3.231, "that hybrid with spin–orbit coupling": 3.159}, "structure_before_relaxing_A": {"symbols": ["O", "O", "O", "O", "O", "O", "O", "O", "O", "O", "O", "O", "Ta", "Nb", "Nb", "Ta", "K", "K", "K", "K"], "cell": [[5.741, 0.0, 0.0], [0.0, 5.741, 0.0], [0.0, 0.0, 7.907286]], "positions": [[1.291725, 1.578775, -0.197684], [4.162225, 1.291725, 0.197684], [1.578775, 4.449275, -0.197684], [4.449275, 4.162225, 0.197684], [0.287048, 0.0, 1.976822], [2.583452, 2.8705, 1.976822], [1.291725, 1.578775, 4.151327], [4.162225, 1.291725, 3.755959], [1.578775, 4.449275, 4.151327], [4.449275, 4.162225, 3.755959], [-0.287048, 0.0, 5.930465], [3.157548, 2.8705, 5.930465], [0.0, 0.0, 0.0], [2.8705, 2.8705, 0.0], [0.0, 0.0, 3.953643], [2.8705, 2.8705, 3.953643], [2.8705, 0.0, 1.976822], [0.0, 2.8705, 1.976822], [2.8705, 0.0, 5.930465], [0.0, 2.8705, 5.930465]]}, "structure_after_relaxing_A": {"symbols": ["O", "O", "O", "O", "O", "O", "O", "O", "O", "O", "O", "O", "Ta", "Nb", "Nb", "Ta", "K", "K", "K", "K"], "cell": [[5.741, 0.0, 0.0], [0.0, 5.741, 0.0], [0.000294, 0.0, 7.940002]], "positions": [[1.43223, 1.431906, 7.939618], [4.309011, 1.431996, 0.000409], [1.432283, 4.309004, 7.939593], [4.309063, 4.309094, 0.000384], [0.000658, -9.1e-05, 1.986904], [2.869989, 2.870409, 1.983097], [1.438657, 1.438504, 3.97041], [4.302583, 1.438594, 3.969617], [1.43871, 4.302406, 3.970386], [4.302636, 4.302496, 3.969592], [5.740635, 9.1e-05, 5.953098], [2.871305, 2.870591, 5.956905], [0.0, 0.0, 0.0], [2.8705, 2.8705, -0.0], [0.000147, 0.0, 3.970001], [2.870647, 2.8705, 3.970001], [2.870601, -0.000117, 1.985002], [4.6e-05, 2.870383, 1.984999], [2.870692, 0.000117, 5.955], [0.000248, 2.870617, 5.955003]]}}], "superlattice": {"thicknesses_A": {"Ba₀.₅Sr₀.₅HfO₃": 23.1, "KTa₀.₅Nb₀.₅O₃": 25.8}, "atoms_held": [1, 3, 6, 8, 11, 14, 17, 20, 23, 26, 29, 31, 34, 36, 39, 42, 45, 48, 51, 53, 56, 59, 63, 66, 70, 73, 76, 79, 82, 85, 89, 92, 95, 98, 102, 105, 108, 111, 115, 118], "structure_before_relaxing_A": {"symbols": ["O", "O", "O", "O", "O", "O", "O", "O", "O", "O", "O", "O", "O", "O", "O", "O", "O", "O", "O", "O", "O", "O", "O", "O", "O", "O", "O", "O", "O", "O", "O", "O", "O", "Hf", "Hf", "Hf", "Hf", "Hf", "Hf", "Hf", "Hf", "Hf", "Hf", "Hf", "Ba", "Ba", "Ba", "Sr", "Sr", "Sr", "Ba", "Ba", "Sr", "Sr", "Sr", "O", "O", "O", "O", "O", "O", "O", "O", "O", "O", "O", "O", "O", "O", "O", "O", "O", "O", "O", "O", "O", "O", "O", "O", "O", "O", "O", "O", "O", "O", "O", "O", "O", "O", "O", "O", "O", "O", "O", "Ta", "Ta", "Ta", "Nb", "Nb", "Nb", "Nb", "Nb", "Nb", "Nb", "Ta", "Ta", "Ta", "K", "K", "K", "K", "K", "K", "K", "K", "K", "K", "K", "K", "K"], "cell": [[5.741, 0.0, 0.0], [0.0, 5.741, 0.0], [0.000956, 0.00061, 48.9134]], "positions": [[1.171948, 1.700122, 48.913289], [1.170993, 1.699734, 8.402941], [1.170993, 1.699956, 16.805993], [4.080344, 1.210064, 8.403103], [4.080344, 1.210286, 16.806155], [1.661611, 4.531768, 48.913349], [1.660656, 4.53138, 8.403001], [1.660656, 4.531602, 16.806053], [4.570007, 4.041711, 8.403163], [4.570007, 4.041933, 16.806215], [0.000124, 5.6e-05, 2.100763], [5.741124, 0.000278, 10.503815], [5.741124, 0.0005, 18.906867], [2.87031, 2.870556, 2.100763], [2.87031, 2.870778, 10.503815], [2.87031, 2.871, 18.906867], [1.660656, 1.209953, 4.201576], [1.660656, 1.210175, 12.604628], [1.660656, 1.210397, 21.00768], [4.570007, 1.699623, 4.201415], [4.570007, 1.699845, 12.604467], [4.570007, 1.700067, 21.007519], [1.170993, 4.0416, 4.201637], [1.170993, 4.041822, 12.604689], [1.170993, 4.042044, 21.007741], [4.080344, 4.531269, 4.201475], [4.080344, 4.531491, 12.604527], [4.080344, 4.531713, 21.007579], [5.740876, 0.000167, 6.302289], [5.740876, 0.000389, 14.705341], [2.87069, 2.870667, 6.302289], [2.87069, 2.870889, 14.705341], [2.87069, 2.871111, 23.108393], [0.0, -0.0, 0.0], [5.741, 0.000222, 8.403052], [5.741, 0.000444, 16.806104], [2.8705, 2.870722, 8.403052], [2.8705, 2.870944, 16.806104], [5.741, 0.000111, 4.201526], [5.741, 0.000333, 12.604578], [5.741, 0.000555, 21.00763], [2.8705, 2.870611, 4.201526], [2.8705, 2.870833, 12.604578], [2.8705, 2.871055, 21.00763], [2.870503, 5.6e-05, 2.100763], [2.870503, 0.000278, 10.503815], [2.870503, 0.0005, 18.906867], [0.000181, 2.870556, 2.100763], [5.741181, 2.870778, 10.503815], [5.741181, 2.871, 18.906867], [2.870497, 0.000167, 6.302289], [2.870497, 0.000389, 14.705341], [5.740819, 2.870667, 6.302289], [5.740819, 2.870889, 14.705341], [5.740819, 2.871111, 23.108393], [1.43201, 1.432516, 25.093009], [1.432304, 1.432516, 33.033011], [1.432598, 1.432516, 40.973013], [4.309085, 1.432606, 25.093802], [4.309379, 1.432606, 33.033804], [4.309673, 1.432606, 40.973806], [4.309011, 1.431996, 0.000409], [1.432063, 4.309614, 25.092984], [1.432357, 4.309614, 33.032986], [1.432651, 4.309614, 40.972988], [4.309137, 4.309704, 25.093777], [4.309431, 4.309704, 33.033779], [4.309725, 4.309704, 40.973781], [4.309063, 4.309094, 0.000384], [0.000732, 0.00052, 27.080297], [0.001026, 0.00052, 35.020299], [0.00132, 5.74152, 42.960301], [2.870063, 2.871019, 27.07649], [2.870357, 2.87102, 35.016492], [2.870651, 2.87102, 42.956494], [1.438731, 1.439114, 29.063803], [1.439025, 1.439114, 37.003805], [1.439319, 1.439114, 44.943807], [4.302657, 1.439204, 29.06301], [4.302951, 1.439204, 37.003012], [4.303245, 1.439204, 44.943014], [1.438784, 4.303016, 29.063779], [1.439078, 4.303016, 37.003781], [1.439372, 4.303016, 44.943783], [4.30271, 4.303106, 29.062985], [4.303004, 4.303106, 37.002987], [4.303298, 4.303106, 44.942989], [5.740415, 0.000702, 23.106489], [5.740709, 0.000702, 31.046491], [5.741003, 0.000702, 38.986493], [5.741297, 0.000702, 46.926495], [2.871379, 2.871201, 31.050298], [2.871673, 2.871201, 38.9903], [2.871967, 2.871201, 46.930302], [5.741074, 0.000611, 25.093393], [5.741368, 0.000611, 33.033395], [5.741662, 0.000611, 40.973397], [2.870574, 2.87111, 25.093393], [2.870868, 2.87111, 33.033395], [2.871162, 2.87111, 40.973397], [2.8705, 2.8705, -0.0], [5.741221, 0.000611, 29.063394], [5.741515, 0.000611, 37.003396], [5.741809, 0.000611, 44.943398], [2.870721, 2.87111, 29.063394], [2.871015, 2.87111, 37.003396], [2.871309, 2.87111, 44.943398], [2.870675, 0.000493, 27.078395], [2.870969, 0.000493, 35.018397], [2.871263, 5.741493, 42.958399], [5.74112, 2.870994, 27.078392], [5.741414, 2.870994, 35.018394], [5.741708, 2.870994, 42.958396], [2.870472, 0.000728, 23.108391], [2.870766, 0.000728, 31.048393], [2.87106, 0.000728, 38.988395], [2.871354, 0.000728, 46.928397], [5.741322, 2.871227, 31.048396], [5.741616, 2.871228, 38.988398], [5.74191, 2.871227, 46.9284]]}, "structure_after_relaxing_A": {"symbols": ["O", "O", "O", "O", "O", "O", "O", "O", "O", "O", "O", "O", "O", "O", "O", "O", "O", "O", "O", "O", "O", "O", "O", "O", "O", "O", "O", "O", "O", "O", "O", "O", "O", "Hf", "Hf", "Hf", "Hf", "Hf", "Hf", "Hf", "Hf", "Hf", "Hf", "Hf", "Ba", "Ba", "Ba", "Sr", "Sr", "Sr", "Ba", "Ba", "Sr", "Sr", "Sr", "O", "O", "O", "O", "O", "O", "O", "O", "O", "O", "O", "O", "O", "O", "O", "O", "O", "O", "O", "O", "O", "O", "O", "O", "O", "O", "O", "O", "O", "O", "O", "O", "O", "O", "O", "O", "O", "O", "O", "Ta", "Ta", "Ta", "Nb", "Nb", "Nb", "Nb", "Nb", "Nb", "Nb", "Ta", "Ta", "Ta", "K", "K", "K", "K", "K", "K", "K", "K", "K", "K", "K", "K", "K"], "cell": [[5.741, 0.0, 0.0], [0.0, 5.741, 0.0], [0.000956, 0.00061, 48.9134]], "positions": [[1.433718, 1.510876, 49.052175], [1.170993, 1.699734, 8.402941], [1.166524, 1.701848, 16.802082], [4.080344, 1.210064, 8.403103], [4.076439, 1.205371, 16.824188], [1.488223, 4.287932, 49.052728], [1.660656, 4.53138, 8.403001], [1.667577, 4.537259, 16.805617], [4.570007, 4.041711, 8.403163], [4.572567, 4.036567, 16.807917], [-0.000427, 0.015506, 2.117158], [5.741124, 0.000278, 10.503815], [5.75439, -0.016201, 18.912887], [2.875551, 2.867005, 2.086381], [2.87031, 2.870778, 10.503815], [2.846491, 2.875993, 18.911256], [1.661871, 1.212397, 4.205717], [1.660656, 1.210175, 12.604628], [1.604164, 1.259207, 21.007322], [4.569656, 1.700601, 4.204024], [4.570007, 1.699845, 12.604467], [4.544737, 1.670966, 20.978483], [1.174394, 4.042586, 4.191393], [1.170993, 4.041822, 12.604689], [1.185793, 4.051556, 21.037009], [4.082231, 4.529365, 4.202879], [4.080344, 4.531491, 12.604527], [4.130939, 4.471559, 20.993869], [5.742582, -0.00295, 6.303959], [5.740876, 0.000389, 14.705341], [2.867961, 2.873078, 6.298195], [2.87069, 2.870889, 14.705341], [2.888695, 2.869472, 23.139292], [0.001618, -0.010111, 0.031992], [5.741, 0.000222, 8.403052], [5.741983, -0.002249, 16.81069], [2.8705, 2.870722, 8.403052], [2.868506, 2.870513, 16.80834], [5.742092, 0.000429, 4.206281], [5.741, 0.000333, 12.604578], [5.739563, -0.013578, 21.001142], [2.871879, 2.870271, 4.202738], [2.8705, 2.870833, 12.604578], [2.869786, 2.863003, 20.992851], [2.870988, -0.003308, 2.088141], [2.870503, 0.000278, 10.503815], [2.871427, -0.000463, 18.939807], [0.000562, 2.861691, 2.089665], [5.741181, 2.870778, 10.503815], [5.744715, 2.866841, 18.926045], [2.871448, 0.00073, 6.302642], [2.870497, 0.000389, 14.705341], [5.743348, 2.872435, 6.301389], [5.740819, 2.870889, 14.705341], [5.748187, 2.785071, 23.004195], [1.414407, 1.483753, 25.055636], [1.432304, 1.432516, 33.033011], [1.470518, 1.448495, 40.972652], [4.310701, 1.466038, 25.07318], [4.309379, 1.432606, 33.033804], [4.336491, 1.415303, 40.975425], [4.253539, 1.451807, 0.128043], [1.408489, 4.315381, 25.039662], [1.432357, 4.309614, 33.032986], [1.464705, 4.288344, 40.97117], [4.347865, 4.29904, 25.049574], [4.309431, 4.309704, 33.033779], [4.341971, 4.319151, 40.977737], [4.314132, 4.230083, 0.143698], [0.004435, 0.001267, 27.067815], [0.001026, 0.00052, 35.020299], [0.030022, 5.757655, 42.950613], [2.866701, 2.859967, 27.073038], [2.870357, 2.87102, 35.016492], [2.883401, 2.888198, 42.964227], [1.422003, 1.406964, 29.05861], [1.439025, 1.439114, 37.003805], [1.460339, 1.467414, 44.948763], [4.319889, 1.406155, 29.05612], [4.302951, 1.439204, 37.003012], [4.280927, 1.463342, 44.946804], [1.453727, 4.273906, 29.059301], [1.439078, 4.303016, 37.003781], [1.426258, 4.318971, 44.947239], [4.287081, 4.274142, 29.055965], [4.303004, 4.303106, 37.002987], [4.317753, 4.324327, 44.942347], [5.727267, 0.073432, 23.135553], [5.740725, -0.012287, 31.04411], [5.741003, 0.000702, 38.986493], [5.746713, 0.024683, 46.885388], [2.871819, 2.84859, 31.046728], [2.871673, 2.871201, 38.9903], [2.874423, 2.892566, 46.959418], [5.741893, -0.127112, 25.070338], [5.741368, 0.000611, 33.033395], [5.601383, -0.00647, 40.983237], [2.873732, 2.734264, 25.0682], [2.870868, 2.87111, 33.033395], [2.726382, 2.865041, 40.970068], [2.871912, 2.862267, 0.013083], [5.74079, 0.148721, 29.058994], [5.741515, 0.000611, 37.003396], [5.740402, -0.159457, 44.95582], [2.869465, 3.011187, 29.056884], [2.871015, 2.87111, 37.003396], [2.867876, 2.727775, 44.930908], [2.870116, -0.00182, 27.072439], [2.870969, 0.000493, 35.018397], [2.835151, 5.703391, 42.957662], [5.742003, 2.883619, 27.087918], [5.741414, 2.870994, 35.018394], [5.700321, 2.823825, 42.957661], [2.863755, -0.051324, 23.055063], [2.870596, 0.033184, 31.060202], [2.87106, 0.000728, 38.988395], [2.872498, -0.040717, 46.928318], [5.740777, 2.910342, 31.060536], [5.741616, 2.871228, 38.988398], [5.740733, 2.816762, 46.936169]]}}, "run_times": ["r²SCAN relaxation of a strained layer in the DFT code, 4 runs (20 atoms): 39 to 79 s each on 16 vCPUs (Intel Xeon).", "r²SCAN bands and permittivity of a strained layer in the DFT code, 2 runs (20 atoms): 114 to 220 s each on 16 vCPUs (Intel Xeon).", "r²SCAN, HSE06, dielectric-dependent hybrid and spin–orbit levels of a strained layer in the DFT code, 2 runs (20 atoms): 173 to 218 s each on 16 vCPUs (Intel Xeon).", "r²SCAN relaxation of the superlattice (120 atoms): 428 s on 16 vCPUs (Intel Xeon)."]}